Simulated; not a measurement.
{"reaction": "Sr(dmp)2 → Sr(dmp) + dmp", "what": "Loss of dmp from bis(3-dimethylaminopropyl)strontium as a radical, in the gas", "ligands": {"dmp": "3-dimethylaminopropyl"}, "about": "Each species is calculated as one uncharged molecule in vacuum, in its lowest form found, whatever its form in a real solid, liquid or vapour. Molecules are chosen to fill series, and some have never been made.", "series": ["Loss of dmp from M(dmp)2 as a radical, in the gas", "Loss of X from SrX2 as a radical, in the gas"], "method": {"program": "The DFT code, in Gaussian basis sets, with all electrons and scalar relativity (X2C).", "structures": "Shapes, conformers and spins were searched with the learned potential OrbMol-v2. The lowest few of each spin were then relaxed in PBE0-D3(BJ), which also gave the harmonic vibrations. That used x2c-TZVPPall on C and H, and the energies' basis on other atoms.", "energies": "Single points on those structures, each with a search for lower electronic states, in x2c-TZVPPall (quadruple zeta from K on) with added diffuse functions, and with no counterpoise correction. Open shells are unrestricted, and so is a singlet where that lowers it. Each species has the spin that is lowest in ωB97M-V, which is the main method. ωB97M(2) is a double hybrid.", "CCSD(T)": "On restricted Hartree–Fock orbitals, in x2c-TZVPPall, plus MP2's change on going to x2c-QZVPPall with added diffuse functions. Hf to Hg instead have cc-pwCVTZ-PP and cc-pwCVQZ-PP, with core potentials. The valence is correlated, with any shells just under it, and the rest is frozen. It isn't extrapolated to a complete basis.", "thermal_terms": "An ideal gas at 1 bar, of rigid rotors with PBE0-D3(BJ)'s unscaled harmonic vibrations. The entropy of modes under about 100 cm⁻¹ is damped by Grimme's formula. Only one conformer counts, so entropies and free energies of floppy molecules are rough. All the methods share these terms, and the spin–orbit shift.", "charges_and_bond_orders": "Intrinsic charges and spin populations come from the DFT code's own form of intrinsic atomic orbitals, and bond orders are Wiberg–Mayer indices in similar orbitals.", "spin_orbit_coupling": "Its shift is that of self-consistent two-component PBE0, in a triple-zeta basis with spin–orbit core potentials on heavy atoms. A light degenerate radical has its first-order lowering instead, and a free F, Cl or Br atom has its hydride's shift plus that lowering (an atom's from the DFT code's built-in PBE atom)."}, "check_against_measurements": "This reaction counts as unchecked, as the check had too few cases like it. On 36 measured main-group bond enthalpies (nearly all to H, halogens or alkyls, and none of them to Ga or In), ωB97M-V is off by a mean of 10 kJ/mol (3.1%), and passes the marks that were set beforehand.", "check_of_the_search": "Of 139 random reactions that were searched again, with 2.5 times the effort and other random starts, 0 of 263 species and 2 of 32 saddles came out over 4 kJ/mol lower. The largest fall in a barrier was 41 kJ/mol (13%). The reaction enthalpies moved by a mean of 0.1 kJ/mol (0.04%). That leaves out 1 whose repeat hadn't ended.", "products_less_reactants": {"enthalpy_at_298_K_kJ_per_mol": {"ωB97M-V": 255.1, "PBE0-D3(BJ)": 230.7, "r²SCAN-D4": 220.9, "ωB97M(2)": 242.5, "CCSD(T)": 254.8}, "agreement": "The 5 values agree on its sign. They span 34 kJ/mol, or 13% of ωB97M-V's.", "its_parts_kJ_per_mol": {"ωB97M-V electronic energy": 261.1, "spin–orbit shift": 0.0, "PBE0-D3(BJ) zero-point energy": -5.5, "heating to 298 K": -0.5}, "PBE0-D3(BJ)_entropy_at_298_K_J_per_mol_K": 202, "ωB97M-V_Gibbs_energy_at_1_bar_kJ_per_mol": {"298 K": 195, "500 K": 151, "700 K": 107}, "D3(BJ)_dispersion's_part_of_PBE0's_value_kJ_per_mol": 19.2}, "the_broken_bond_in_PBE0-D3(BJ)": {"ligand": "dmp", "binds": "by 2 of its 2 possible donor atoms", "distances_Å": {"Sr–C": 2.581, "Sr–N": 2.701}, "sum_of_those_bonds'_orders": 0.45, "ligand's_intrinsic_charge_e": -0.83, "ligand's_Bader_charge_e": -0.74, "electronic_energy_to_part_the_unrelaxed_fragments_kJ_per_mol": 291, "their_relaxation_afterwards_kJ_per_mol": {"the rest": -3, "the ligand": -53}}, "ceilings_on_the_rate": {"method": "A rough ceiling, as no path was searched: the equilibrium constant, times the rate at which the two products would rejoin if every collision of hard spheres 5 Å across did so, and at most kT/h. A barrier to rejoining, a change of spin or the need to line up makes the real rate lower, perhaps by powers of ten. It's the forward rate alone, in the high-pressure limit, so a small molecule at a reactor's pressure can be far slower, and a surface far faster. The rates aren't checked against measurements, and an error of 10 kJ/mol changes one 8-fold at 300 °C. The methods share their entropies, whose error can be tenfold too, and isn't in the spread.", "200 °C": {"log10_of_the_rate_per_s": {"ωB97M-V": -7.6, "PBE0-D3(BJ)": -4.9, "r²SCAN-D4": -3.8, "ωB97M(2)": -6.2, "CCSD(T)": -7.6}, "spread_across_methods_in_powers_of_ten": 3.8, "in_ωB97M-V": {"set_by": "the products' parting", "ΔH_kJ_per_mol": 253, "log10_of_the_prefactor_of_exp(−ΔH/RT)_per_s": 20.4}}, "300 °C": {"log10_of_the_rate_per_s": {"ωB97M-V": -2.6, "PBE0-D3(BJ)": -0.4, "r²SCAN-D4": 0.5, "ωB97M(2)": -1.5, "CCSD(T)": -2.6}, "spread_across_methods_in_powers_of_ten": 3.1, "in_ωB97M-V": {"set_by": "the products' parting", "ΔH_kJ_per_mol": 252, "log10_of_the_prefactor_of_exp(−ΔH/RT)_per_s": 20.3}}, "400 °C": {"log10_of_the_rate_per_s": {"ωB97M-V": 0.9, "PBE0-D3(BJ)": 2.8, "r²SCAN-D4": 3.5, "ωB97M(2)": 1.8, "CCSD(T)": 0.9}, "spread_across_methods_in_powers_of_ten": 2.7, "in_ωB97M-V": {"set_by": "the products' parting", "ΔH_kJ_per_mol": 251, "log10_of_the_prefactor_of_exp(−ΔH/RT)_per_s": 20.3}}}, "species": [{"species": "Sr(dmp)2", "name": "bis(3-dimethylaminopropyl)strontium", "formula": "C10H24N2Sr", "spin": "singlet", "starts_relaxed": {"by the learned potential": 32, "by DFT, until clearly higher": 3}, "in_PBE0-D3(BJ)": {"bonds_to_the_centre": [{"ligand": "dmp", "count": 1, "binds": "by 2 of its 2 possible donor atoms", "distances_Å": {"Sr–C": 2.581, "Sr–N": 2.701}, "sum_of_those_bonds'_orders": 0.45, "ligand's_intrinsic_charge_e": -0.83}, {"ligand": "dmp", "count": 1, "binds": "by 2 of its 2 possible donor atoms", "distances_Å": {"Sr–C": 2.569, "Sr–N": 2.684}, "sum_of_those_bonds'_orders": 0.47, "ligand's_intrinsic_charge_e": -0.82}], "angles_degrees": {"C–Sr–C": [114], "C–Sr–N": [72, 73, 98, 105], "N–Sr–N": [168]}, "centre's_charge_e": {"intrinsic": 1.65, "Bader": 1.49}, "dipole_moment_D": 5.37, "highest_filled_level_eV": -4.12, "orbital_gap_eV": 3.23, "zero_point_energy_kJ_per_mol": 864.3, "entropy_at_298_K_J_per_mol_K": 577, "strongest_harmonic_infrared_bands_[cm⁻¹,km/mol]": [[861, 132], [2942, 134], [2956, 346], [2976, 259], [3057, 109]], "atoms_Å": "Sr 0.000 0.000 0.000; C 0.326 2.050 1.533; C 1.604 2.778 1.126; C 2.757 1.845 0.777; N 2.504 0.946 -0.361; C 3.598 0.003 -0.500; C 2.338 1.692 -1.600; H 0.451 1.673 2.564; H -0.497 2.774 1.595; H 2.009 3.452 1.900; H 1.410 3.435 0.271; H 3.677 2.421 0.578; H 2.964 1.206 1.643; H 4.557 0.506 -0.700; H 3.402 -0.684 -1.328; H 3.711 -0.577 0.418; H 3.223 2.307 -1.824; H 1.471 2.348 -1.538; H 2.174 1.002 -2.430; C -1.251 0.522 -2.183; C -2.738 0.248 -1.972; C -3.209 0.494 -0.543; N -2.613 -0.394 0.470; C -3.057 -1.764 0.295; C -2.953 0.078 1.802; H -1.104 1.615 -2.235; H -0.943 0.144 -3.165; H -2.978 -0.785 -2.253; H -3.403 0.862 -2.602; H -4.308 0.423 -0.473; H -2.938 1.517 -0.259; H -2.747 -2.145 -0.677; H -2.623 -2.398 1.073; H -4.153 -1.851 0.362; H -4.042 0.104 1.963; H -2.550 1.081 1.951; H -2.516 -0.581 2.557"}}, {"species": "Sr(dmp)", "name": "(3-dimethylaminopropyl)strontium", "formula": "C5H12NSr", "spin": "doublet", "⟨S²⟩_in_ωB97M-V": 0.752, "starts_relaxed": {"by the learned potential": 24, "by DFT, until clearly higher": 1}, "in_PBE0-D3(BJ)": {"bonds_to_the_centre": [{"ligand": "dmp", "count": 1, "binds": "by 2 of its 2 possible donor atoms", "distances_Å": {"Sr–C": 2.529, "Sr–N": 2.66}, "sum_of_those_bonds'_orders": 0.47, "ligand's_intrinsic_charge_e": -0.9}], "angles_degrees": {"C–Sr–N": [71]}, "centre's_charge_e": {"intrinsic": 0.89, "Bader": 0.77}, "centre's_intrinsic_spin_population": 0.86, "dipole_moment_D": 3.16, "highest_filled_level_eV": -3.14, "orbital_gap_eV": 1.76, "zero_point_energy_kJ_per_mol": 432.2, "entropy_at_298_K_J_per_mol_K": 409, "strongest_harmonic_infrared_bands_[cm⁻¹,km/mol]": [[864, 55], [1495, 68], [2970, 156], [2987, 159], [3082, 48]], "atoms_Å": "Sr 0.000 0.000 0.000; C 2.197 0.590 -1.105; C 3.034 -0.652 -1.393; C 2.870 -1.733 -0.335; N 1.485 -2.201 -0.162; C 1.400 -3.103 0.975; C 1.001 -2.870 -1.360; H 2.695 1.171 -0.307; H 2.195 1.253 -1.978; H 2.772 -1.068 -2.373; H 4.117 -0.462 -1.457; H 3.188 -1.329 0.632; H 3.518 -2.599 -0.548; H 0.367 -3.425 1.124; H 1.737 -2.593 1.879; H 2.023 -3.999 0.833; H 0.984 -2.179 -2.203; H -0.014 -3.238 -1.194; H 1.636 -3.726 -1.632"}}, {"species": "dmp", "name": "3-dimethylaminopropyl radical", "formula": "C5H12N", "smiles": "[CH2]CCN(C)C", "spin": "doublet", "⟨S²⟩_in_ωB97M-V": 0.753}], "run_times": ["search over shapes, conformers and spins, with the learned potential OrbMol-v2, 3 runs (18 to 37 atoms): 28 to 257 s each on 4 vCPUs (AMD EPYC).", "PBE0-D3(BJ) relaxations and vibrations, in the DFT code (37 atoms): 547 s on 16 vCPUs (AMD EPYC).", "single points in four functionals, with PBE0's charges and bond orders, in the DFT code (37 atoms): 336 s on 16 vCPUs (AMD EPYC).", "PBE0-D3(BJ) relaxations and vibrations, in the DFT code, 2 runs (18 to 19 atoms): 72 to 270 s each on 8 vCPUs (AMD EPYC).", "single points in four functionals, with PBE0's charges and bond orders, in the DFT code, 2 runs (18 to 19 atoms): 45 to 485 s each on 8 vCPUs (AMD EPYC).", "PBE0 single points without and with spin–orbit coupling, in the DFT code (37 atoms): 38 s on 16 vCPUs (AMD EPYC).", "CCSD(T) in a triple-zeta basis, and MP2 in a quadruple-zeta one, in the DFT code (37 atoms): 76 s on one H200.", "PBE0 single points without and with spin–orbit coupling, in the DFT code (19 atoms): 115 s on 8 vCPUs (AMD EPYC).", "CCSD(T) in a triple-zeta basis, and MP2 in a quadruple-zeta one, in the DFT code, in which at least one calculation stopped for want of memory (19 atoms): 659 s on 16 vCPUs (Intel Xeon).", "CCSD(T) in a triple-zeta basis, and MP2 in a quadruple-zeta one, in the DFT code (19 atoms): 1,688 s on 32 vCPUs (AMD EPYC).", "PBE0 single points without and with spin–orbit coupling, in the DFT code (18 atoms): 68 s on 4 vCPUs (AMD EPYC).", "CCSD(T) in a triple-zeta basis, and MP2 in a quadruple-zeta one, in the DFT code (18 atoms): 506 s on 16 vCPUs (AMD EPYC).", "PBE0-D3(BJ) single points of the two unrelaxed fragments, in the DFT code (19 atoms): 21 s on 8 vCPUs (AMD EPYC)."]}